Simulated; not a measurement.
{"material": "amorphous Hf₈₂La₉Sc₉ oxide", "family": "amorphous high-κ oxides", "design": {"base": "Hf", "second": "Sc", "second_percent": 9, "third": "La", "third_percent": 9, "fourth": null, "fourth_percent": 0, "nitrogen": 0}, "nominal_atomic_percent": {"Hf": 28.18, "La": 3.09, "O": 65.64, "Sc": 3.09}, "method": "One cell of this glass, which learned potentials quenched from the melt and DFT then relaxed. One cell's values scatter about the glass's. Springs kept the hot anions from pairing. So fast a quench leaves more disorder than a real glass has, and the composition may really crystallise or unmix. VASP then calculated the cells in r²SCAN+rVV10 at one k-point, without spin. A cell counts as relaxed if no force is over 0.15 eV/Å. A learned potential proposes how the ions follow a strain or a field, and directions in which it slides are pinned. That can leave one cell's modulus a fifth too high. The moduli are Voigt's averages, an upper bound. Neighbours are counted within 1.32 times the cation's usual distance to its three nearest anions, and their means are over the cations. The mean bond length averages each kind of bond's median. The formation energy is from the elements' crystals and molecules, whose runs had their own cutoff and k-meshes, with no correction. The electrons' responses are plain r²SCAN's. The spectrum is of independent electrons on a finer mesh, with the empty bands raised by HSE06's shift. Tauc's line is fitted where α is 30,000 to 200,000 per cm, and no gap is given where it ends well below the cells' lowest transitions. The index is at 633 nm, from ε∞ in a finite field, with that spectrum's dispersion.", "check_against_measurements": {"summary": "Against measurements on dense films and bulk glasses of oxides and oxynitrides, this method's mean error, and its root-mean-square error in a change, were: density 1% low and 5% (45 cases); Young's modulus 18% low and 21% (29 cases); index 1% high and 3% (34 cases); dielectric constant κ 3% low and 37% (76 cases); Tauc gap 13% low and 23% (31 cases, and 1 with no value). Over amorphous materials of all sorts, they were 1% high and 2% for 50 bond lengths, and 1% high and 13% for 53 coordination numbers. No formation energy or thermal conductivity was compared.", "properties": {"density": {"bar": "met", "least_change_taken_as_resolved": "12%"}, "Young's modulus": {"bar": "missed, with an error in a change of 21% (23% among films), against a bar of 11% and 64% for predicting no change", "least_change_taken_as_resolved": "26%"}, "refractive index": {"bar": "missed, with an error in a change of 4.1% among films, against a bar of 3.5% and 19% for predicting no change", "least_change_taken_as_resolved": "7%"}, "dielectric constant κ": {"bar": "missed, with an error in a change of 37% (45% among films), against a bar of 15% and 90% for predicting no change", "least_change_taken_as_resolved": "57%"}, "Tauc gap": {"bar": "missed, with an error in a change of 23%, against a bar of 9% and 39% for predicting no change", "least_change_taken_as_resolved": "26%"}, "mean bond length": {"bar": "missed, with an error in a change of 2.7% among films, against a bar of 2% and 22% for predicting no change", "least_change_taken_as_resolved": "4%"}, "mean coordination number": {"bar": "missed, with an error in a change of 13% (15% among films), against a bar of 10% and 69% for predicting no change", "least_change_taken_as_resolved": "17%"}}}, "atoms_in_the_cell": {"Hf": 28, "La": 3, "O": 65, "Sc": 3}, "density_g_per_cm3": 9.137, "youngs_modulus_gpa": 152.551, "mean_coordination": 6.765, "mean_bond_length_angstrom": 2.163, "formation_energy_ev_per_atom": -3.784, "static_dielectric_constant": 22.937, "refractive_index": 2.128, "tauc_gap_ev": 5.446, "bulk_modulus_gpa": 139.978, "shear_modulus_gpa": 57.856, "electronic_dielectric_constant": 4.398, "hse06_gap_between_levels_at_gamma_ev": 5.331, "failures": [], "structure_from_the_learned_potential": {"cubic_cell_side_angstrom": 10.663, "positions_angstrom": {"Hf": [[6.763, 6.489, 1.786], [3.017, 8.166, 10.583], [6.311, 6.953, 6.039], [1.516, 4.79, 3.628], [5.194, 10.471, 0.597], [0.322, 5.357, 0.234], [2.169, 2.309, 0.467], [3.695, 5.115, 1.238], [8.914, 9.681, 6.835], [9.799, 1.483, 3.63], [7.911, 4.493, 8.021], [0.063, 6.824, 6.806], [3.046, 0.807, 8.111], [0.496, 9.852, 9.374], [7.519, 1.896, 6.014], [2.351, 10.623, 2.479], [2.367, 4.468, 8.38], [10.334, 2.325, 8.668], [5.261, 6.49, 9.269], [4.561, 0.516, 5.111], [5.214, 2.845, 9.798], [6.04, 9.831, 8.348], [8.354, 8.195, 10.064], [3.804, 7.884, 3.57], [1.249, 9.524, 5.232], [7.325, 9.156, 3.507], [8.28, 0.364, 0.918], [4.793, 3.883, 5.883]], "La": [[6.155, 2.83, 2.701], [8.926, 5.047, 4.22], [10.278, 8.071, 2.122]], "O": [[1.958, 3.998, 1.697], [1.012, 0.619, 4.155], [3.346, 0.642, 0.698], [7.219, 0.295, 7.193], [4.871, 8.942, 9.981], [3.701, 1.982, 6.432], [0.313, 3.153, 4.165], [1.291, 1.099, 9.442], [1.367, 9.133, 0.529], [5.736, 2.294, 4.916], [5.35, 5.035, 2.351], [8.691, 2.064, 1.993], [7.821, 4.706, 1.85], [9.625, 9.712, 0.072], [1.751, 0.307, 6.59], [2.039, 6.337, 0.343], [6.312, 10.521, 4.617], [6.507, 1.89, 0.476], [8.868, 5.841, 6.719], [3.693, 1.165, 3.401], [6.391, 5.773, 7.728], [9.86, 6.967, 10.644], [9.089, 10.236, 2.817], [7.776, 8.405, 1.377], [9.964, 0.343, 8.042], [0.998, 1.276, 1.697], [5.45, 7.948, 7.696], [10.136, 8.648, 5.548], [9.101, 0.61, 5.384], [1.025, 3.612, 9.97], [7.759, 8.637, 8.195], [8.211, 7.036, 3.314], [3.714, 4.971, 7.089], [0.857, 5.769, 8.291], [4.168, 4.796, 9.765], [2.906, 6.191, 2.98], [6.309, 3.164, 7.278], [7.021, 6.681, 10.342], [9.136, 1.732, 10.181], [4.203, 3.079, 0.917], [3.332, 7.061, 8.854], [1.508, 8.789, 3.282], [6.245, 5.115, 5.114], [2.975, 3.811, 4.677], [9.353, 4.317, 9.544], [6.52, 10.605, 2.095], [8.245, 2.793, 4.338], [5.774, 7.826, 3.154], [1.226, 3.056, 7.307], [10.273, 8.426, 8.178], [4.983, 0.815, 9.232], [0.44, 5.838, 5.003], [3.816, 9.15, 1.818], [3.261, 2.618, 9.088], [2.477, 9.484, 8.826], [10.624, 5.546, 2.235], [7.51, 8.467, 5.509], [4.396, 10.194, 7.045], [6.79, 4.075, 9.734], [4.643, 6.843, 0.668], [3.334, 9.59, 4.627], [7.068, 10.122, 10.152], [1.798, 7.87, 6.302], [8.904, 2.883, 7.227], [4.444, 7.339, 5.436]], "Sc": [[1.771, 2.239, 5.496], [3.484, 8.252, 7.219], [8.22, 3.376, 0.333]]}}, "structure_relaxed_by_dft": {"cubic_cell_side_angstrom": 10.619, "positions_angstrom": {"Hf": [[6.735, 6.512, 1.758], [2.996, 8.153, 10.481], [6.517, 6.852, 6.021], [1.53, 4.758, 3.645], [5.159, 10.415, 0.612], [0.337, 5.339, 0.253], [2.152, 2.335, 0.439], [3.68, 5.112, 1.226], [8.903, 9.667, 6.815], [9.761, 1.463, 3.603], [7.803, 4.457, 7.971], [0.048, 6.811, 6.803], [3.046, 0.794, 8.119], [0.489, 9.867, 9.358], [7.418, 1.82, 5.936], [2.208, 10.515, 2.316], [2.34, 4.51, 8.369], [10.273, 2.371, 8.585], [5.239, 6.487, 9.209], [4.502, 0.503, 5.141], [5.196, 2.831, 9.721], [6.04, 9.777, 8.326], [8.375, 8.174, 10.015], [3.812, 7.833, 3.55], [1.311, 9.459, 5.233], [7.293, 9.183, 3.52], [8.245, 0.402, 0.897], [4.85, 3.933, 5.973]], "La": [[6.114, 2.866, 2.713], [8.888, 4.969, 4.167], [10.219, 8.013, 2.187]], "O": [[1.9, 4.031, 1.655], [0.977, 0.53, 4.088], [3.313, 0.661, 0.664], [7.25, 0.323, 7.255], [4.87, 8.881, 9.912], [3.697, 1.98, 6.441], [0.311, 3.122, 4.136], [1.277, 1.142, 9.398], [1.379, 9.163, 0.618], [5.62, 2.333, 4.904], [5.326, 5.061, 2.368], [8.683, 2.1, 1.961], [7.806, 4.744, 1.826], [9.596, 9.708, 0.094], [1.799, 0.314, 6.538], [2.049, 6.329, 0.3], [6.35, 0.019, 4.667], [6.479, 1.907, 0.471], [8.627, 5.97, 6.714], [3.597, 0.921, 3.424], [6.097, 5.537, 7.589], [9.865, 6.968, 0.041], [9.05, 10.204, 2.798], [7.8, 8.347, 1.396], [9.976, 0.378, 7.98], [0.926, 1.321, 1.646], [5.546, 7.87, 7.612], [10.135, 8.609, 5.54], [9.058, 0.6, 5.36], [0.98, 3.607, 9.913], [7.76, 8.607, 8.166], [8.116, 7.033, 3.411], [3.464, 4.959, 6.901], [0.768, 5.757, 8.321], [4.128, 4.786, 9.686], [2.894, 6.157, 2.965], [6.196, 3.026, 7.35], [7.025, 6.68, 10.243], [9.06, 1.739, 10.093], [4.172, 3.094, 0.915], [3.345, 7.049, 8.727], [1.639, 8.704, 3.311], [6.423, 4.973, 5.09], [2.988, 3.738, 4.604], [9.275, 4.316, 9.455], [6.489, 10.589, 2.104], [8.174, 2.733, 4.286], [5.752, 7.913, 3.062], [1.186, 3.062, 7.262], [10.223, 8.409, 8.198], [4.959, 0.803, 9.221], [0.417, 5.765, 5.05], [3.8, 9.1, 1.765], [3.232, 2.631, 9.046], [2.445, 9.472, 8.858], [10.585, 5.573, 2.275], [7.482, 8.55, 5.515], [4.412, 10.133, 7.073], [6.732, 4.11, 9.706], [4.645, 6.814, 0.635], [3.435, 9.314, 4.917], [7.034, 10.056, 10.148], [1.779, 7.786, 6.359], [8.805, 2.905, 7.144], [4.608, 7.088, 5.331]], "Sc": [[1.781, 2.236, 5.481], [3.633, 8.117, 6.929], [8.176, 3.382, 0.321]]}}, "run_times": ["melt and quench on the learned potential PET-MAD-S 1.6 (with VASP's single points, to correct its pressure), 6 runs (99 atoms): 7,396 to 13,475 s each on 4 vCPUs (AMD EPYC).", "r²SCAN+rVV10 relaxation in VASP, 6 runs (99 atoms): 337 to 2,675 s each on 16 vCPUs (AMD EPYC, Intel Xeon).", "r²SCAN response to a field in VASP, 4 runs (99 atoms): 1,622 to 4,095 s each on 16 vCPUs (AMD EPYC, Intel Xeon).", "r²SCAN+rVV10 force constants in VASP, 4 runs (99 atoms): 887 to 1,207 s each on 16 vCPUs (AMD EPYC).", "r²SCAN+rVV10 elastic constants in VASP, 6 runs (99 atoms): 1,161 to 3,450 s each on 16 vCPUs (AMD EPYC, Intel Xeon).", "HSE06 levels in VASP, 4 runs (99 atoms): 214 to 532 s each on 16 vCPUs (AMD EPYC, Intel Xeon).", "r²SCAN optical spectrum in VASP, 4 runs (99 atoms): 625 to 969 s each on 16 vCPUs (AMD EPYC, Intel Xeon)."]}